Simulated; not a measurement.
{"material": "amorphous SiO₂/largely crystalline HfO₂ with an oxide layer of 50% B and 50% P", "family": "dipole layers between amorphous silica and largely crystalline hafnia", "design": {"dopant": "P", "codopant": "B", "share": 50}, "added_cations_1e14_per_cm2": {"B": 3.63, "P": 3.63}, "method": "Learned potentials made this structure. NEP89 quenched the two films, and PET-MAD relaxed them, and then, with every mass set to 25 u, melted the middle of the stack at 5000 K, held it at 3200 K for 4.5 ps, cooled it to 1400 K in 9 ps and then to 100 K, and relaxed it. r²SCAN at 500 eV (PAW, Γ point, dipole correction) then relaxed it for up to 12 steps, towards 0.12 eV/Å. Atoms tagged 0 stayed where the potentials put them, and those tagged 2 moved as one body. The undoped stacks' and crystalline oxides' values were calculated beforehand in the DFT code, with the same PAW files. A threshold shift is the vacuum step of a blank, which is the same stack with a layer of HfO₂, less this stack's. In trials with P alone, no chain of bonds joined the silica to the hafnia in 3 of 16 cells. The shift of such a cell is that of two separate faces with the oxide between them, and not of a bonded gate stack.", "check_against_measurements": "This method missed its check: for six elements, differences between mean shifts were 0.32 V off, where 0.25 was allowed and predicting no change gives 0.44. That supports a large change's direction, and not its size. The other quantities are unchecked. No measured shift was compared for B. No measured shift was compared for P.", "limits": "There is no silicon channel, gate metal or fixed charge, and the layer was put at the interface by hand. The potentials have no explicit long-range electrostatics. PET-MAD's energies favour large dipoles more than r²SCAN's do, so it probably exaggerates differences between layers. The slab's free faces can set its gap. The melt's height is fixed by an assumed volume for each oxide, which the added thickness mostly repeats.", "note": "This is one small glass. Its step scatters from glass to glass by 0.6 to 1.2 V, depending on the layer, so only the mean of many is a prediction. A state's shares are as the DFT code divides it among the atoms, and another division would give other shares.", "zero_of_the_shifts": "The blank only adds HfO₂ to HfO₂, which should shift nothing, yet its vacuum step lies 0.26 ± 0.05 V from that of the stack with no layer, for an unknown cause. So the zero of these shifts is unsure by about that much, and those from the blank were mostly more negative than the measured ones.", "threshold_shift_of_all_cells_V": {"mean": -0.343, "standard_error": 0.113, "cells": 126, "mean_from_the_stack_with_no_layer": -0.078}, "r2SCAN": {"vacuum_step_hafnia_less_silica_eV": -2.33, "slab_gap_eV": 3.529, "highest_filled_state_shares": {"O": 0.94, "Si": 0.0, "Hf": 0.01, "B": 0.01, "P": 0.05}, "lowest_empty_state_shares": {"O": 0.39, "Si": 0.0, "Hf": 0.61, "B": 0.0, "P": 0.0}, "threshold_shift_V": 1.04, "largest_force_left_eV_per_angstrom": 0.103, "dopants": {"B": {"effective_coordination_number": 2.97, "oxygen_bond_angstrom": 1.372, "share_of_its_oxygens_on_Si": 0.18, "share_of_its_oxygens_on_Hf": 0.45}, "P": {"effective_coordination_number": 3.92, "oxygen_bond_angstrom": 1.536, "share_of_its_oxygens_on_Si": 0.0, "share_of_its_oxygens_on_Hf": 0.75}}, "Si_O_Si_bridges": 47, "oxygens_on_one_Si": 2, "O_O_bonds": 0}, "structure_from_the_learned_potentials": {"cell_angstrom": [10.5, 10.5, 30.0], "elements": "O Si O Si O O O Si Si Si Si O O O O O O O Si O O O O O O O O Si Si O O O Si Si Si Si O O O O O Si O Si Si O O Si O O O Si Si Si O O Si O O O O O O O O O O Si Si O O Si O O O Hf Hf O O O O Hf Hf O O Hf O O O Hf Hf O Hf O O O O O O Hf Hf Hf O Hf Hf O O O O O O O O O Hf Hf Hf O O O O Hf Hf O O O Hf O O Hf O Hf Hf O Hf O O O O Hf O O O O O O O O B O O O O O O O B O B O O P P P O P O B", "tags": "000111001000100001110011001000101100001100001110000111111100111110111110122111221122221221111121112222111211111111122221222222111121212122122222111111111111111111111111", "positions_angstrom": [[5.39, 8.342, 6.049], [2.246, 3.444, 6.132], [2.34, 6.485, 8.117], [2.352, 8.933, 11.745], [9.082, 5.168, 10.913], [6.135, 9.226, 12.984], [1.194, 2.421, 5.415], [0.856, 8.887, 6.631], [7.787, 4.39, 10.306], [4.861, 2.137, 6.747], [2.404, 6.354, 6.488], [0.125, 1.775, 7.74], [9.641, 9.486, 10.55], [1.341, 10.381, 6.194], [5.27, 7.155, 8.364], [6.27, 3.005, 6.759], [5.158, 4.375, 8.607], [3.268, 3.671, 10.119], [1.658, 1.298, 11.435], [5.6, 6.722, 12.713], [3.773, 2.955, 5.84], [7.704, 4.504, 8.643], [8.792, 9.762, 12.978], [3.965, 4.748, 12.308], [3.962, 6.274, 6.119], [1.108, 8.76, 8.228], [2.402, 8.059, 10.37], [6.443, 4.4, 7.612], [5.823, 9.786, 6.662], [7.312, 9.922, 6.073], [7.316, 0.297, 10.373], [1.628, 7.661, 5.892], [5.547, 5.17, 12.324], [6.895, 1.645, 11.157], [0.986, 2.712, 8.72], [5.941, 8.342, 9.22], [6.418, 5.698, 6.62], [5.719, 9.681, 8.291], [2.635, 0.014, 11.461], [0.855, 8.838, 12.394], [4.353, 1.982, 8.298], [0.433, 1.247, 6.236], [5.031, 0.62, 6.189], [8.786, 10.09, 6.626], [10.112, 9.848, 12.069], [5.223, 8.404, 10.652], [3.575, 8.405, 12.66], [1.553, 7.498, 9.13], [9.752, 8.802, 6.363], [9.444, 0.815, 5.774], [1.853, 4.984, 5.797], [2.715, 4.022, 11.593], [0.124, 5.161, 10.389], [5.14, 8.199, 12.263], [0.219, 0.866, 12.051], [2.31, 2.57, 12.257], [7.311, 10.214, 13.476], [5.473, 2.288, 10.618], [0.121, 3.906, 9.367], [8.699, 10.322, 8.242], [7.544, 8.3, 9.483], [6.408, 5.005, 10.942], [6.317, 4.266, 13.396], [0.327, 6.607, 9.704], [1.491, 1.738, 9.895], [2.088, 3.343, 7.731], [1.358, 4.918, 11.45], [8.321, 9.73, 9.673], [4.603, 3.079, 9.454], [7.938, 2.843, 10.812], [6.947, 1.177, 12.743], [5.295, 6.881, 6.762], [6.094, 9.364, 19.046], [7.72, 0.566, 24.581], [7.392, 9.316, 22.768], [5.192, 5.888, 20.417], [7.268, 0.579, 18.822], [0.583, 7.503, 20.978], [10.161, 0.571, 24.53], [4.864, 9.322, 22.571], [4.741, 6.988, 18.547], [9.74, 3.438, 15.564], [1.03, 4.066, 23.056], [2.469, 4.065, 24.583], [4.911, 7.57, 24.53], [8.866, 5.816, 24.156], [6.814, 5.793, 19.08], [7.72, 4.066, 24.585], [2.143, 2.316, 22.769], [9.878, 2.176, 20.355], [7.084, 7.71, 18.272], [8.684, 0.326, 20.342], [7.368, 3.828, 18.952], [5.924, 0.544, 20.976], [2.47, 0.565, 24.582], [8.008, 9.752, 17.442], [7.389, 10.162, 15.092], [0.741, 0.539, 20.916], [7.392, 2.317, 22.769], [3.615, 5.815, 24.158], [3.616, 9.314, 24.156], [6.28, 4.067, 23.058], [10.425, 5.402, 16.034], [9.803, 5.949, 20.54], [9.94, 9.188, 20.436], [2.142, 9.316, 22.768], [0.008, 5.579, 18.596], [6.006, 7.633, 20.982], [6.345, 3.732, 17.104], [0.437, 9.518, 18.824], [8.6, 2.172, 18.736], [6.057, 4.077, 20.934], [2.908, 3.167, 14.971], [1.891, 0.643, 17.002], [4.672, 2.363, 20.526], [1.029, 0.566, 23.057], [8.866, 2.316, 24.158], [10.161, 4.071, 24.527], [10.115, 2.323, 22.572], [8.69, 7.629, 19.903], [7.721, 7.566, 24.582], [1.03, 7.566, 23.054], [8.866, 9.316, 24.157], [2.47, 7.564, 24.581], [10.114, 9.325, 22.571], [10.114, 5.825, 22.571], [4.755, 9.419, 20.492], [3.171, 8.956, 18.906], [8.824, 4.092, 20.414], [1.856, 4.35, 19.042], [2.142, 5.814, 22.768], [1.794, 0.383, 18.968], [6.28, 7.566, 23.057], [1.0, 2.366, 19.136], [6.279, 0.565, 23.056], [0.641, 3.348, 14.221], [7.393, 5.815, 22.77], [10.161, 7.571, 24.527], [3.666, 4.102, 19.9], [3.615, 2.315, 24.158], [4.865, 2.322, 22.574], [4.91, 4.07, 24.529], [4.911, 0.568, 24.529], [4.864, 5.825, 22.573], [3.541, 0.715, 20.072], [6.259, 1.178, 16.994], [0.327, 9.732, 15.514], [8.056, 3.3, 14.635], [3.066, 3.197, 16.32], [1.635, 1.211, 14.598], [4.178, 2.554, 16.893], [2.205, 3.781, 17.169], [0.851, 4.369, 20.85], [5.787, 2.612, 14.972], [10.278, 1.656, 16.213], [8.774, 4.369, 17.377], [7.325, 9.404, 16.244], [6.066, 2.268, 19.192], [6.754, 3.386, 14.313], [6.605, 8.251, 16.409], [2.314, 6.428, 18.503], [3.31, 7.416, 19.031], [0.853, 0.556, 15.822], [5.693, 2.49, 16.521], [3.494, 7.257, 20.581], [9.625, 5.678, 17.292], [8.783, 6.914, 17.314], [1.748, 2.607, 14.464]]}, "structure_after_r2SCAN": {"cell_angstrom": [10.5, 10.5, 30.0], "elements": "O Si O Si O O O Si Si Si Si O O O O O O O Si O O O O O O O O Si Si O O O Si Si Si Si O O O O O Si O Si Si O O Si O O O Si Si Si O O Si O O O O O O O O O O Si Si O O Si O O O Hf Hf O O O O Hf Hf O O Hf O O O Hf Hf O Hf O O O O O O Hf Hf Hf O Hf Hf O O O O O O O O O Hf Hf Hf O O O O Hf Hf O O O Hf O O Hf O Hf Hf O Hf O O O O Hf O O O O O O O O B O O O O O O O B O B O O P P P O P O B", "tags": "000111001000100001110011001000101100001100001110000111111100111110111110122111221122221221111121112222111211111111122221222222111121212122122222111111111111111111111111", "positions_angstrom": [[5.39, 8.342, 6.049], [2.246, 3.444, 6.132], [2.34, 6.485, 8.117], [2.326, 8.995, 11.752], [9.074, 5.218, 10.899], [6.121, 9.334, 12.996], [1.194, 2.421, 5.415], [0.856, 8.887, 6.631], [7.77, 4.461, 10.292], [4.861, 2.137, 6.747], [2.404, 6.354, 6.488], [0.125, 1.775, 7.74], [9.623, 9.55, 10.58], [1.341, 10.381, 6.194], [5.27, 7.155, 8.364], [6.27, 3.005, 6.759], [5.158, 4.375, 8.607], [3.243, 3.686, 10.091], [1.637, 1.367, 11.454], [5.589, 6.824, 12.699], [3.773, 2.955, 5.84], [7.704, 4.504, 8.643], [8.763, 9.857, 13.005], [3.95, 4.857, 12.226], [3.962, 6.274, 6.119], [1.108, 8.76, 8.228], [2.359, 8.088, 10.396], [6.443, 4.4, 7.612], [5.823, 9.786, 6.662], [7.312, 9.922, 6.073], [7.316, 0.365, 10.366], [1.628, 7.661, 5.892], [5.523, 5.298, 12.224], [6.88, 1.718, 11.133], [0.986, 2.712, 8.72], [5.941, 8.342, 9.22], [6.418, 5.698, 6.62], [5.719, 9.681, 8.291], [2.615, 0.08, 11.488], [0.836, 8.917, 12.427], [4.353, 1.982, 8.298], [0.433, 1.247, 6.236], [5.031, 0.62, 6.189], [8.786, 10.09, 6.626], [10.088, 9.924, 12.094], [5.209, 8.465, 10.647], [3.567, 8.497, 12.664], [1.553, 7.498, 9.13], [9.752, 8.802, 6.363], [9.444, 0.815, 5.774], [1.853, 4.984, 5.797], [2.698, 4.095, 11.548], [0.105, 5.186, 10.356], [5.131, 8.305, 12.26], [0.199, 0.941, 12.073], [2.261, 2.671, 12.261], [7.283, 10.358, 13.46], [5.449, 2.34, 10.617], [0.121, 3.906, 9.367], [8.699, 10.322, 8.242], [7.539, 8.331, 9.517], [6.392, 5.147, 10.854], [6.341, 4.378, 13.241], [0.301, 6.624, 9.656], [1.49, 1.75, 9.901], [2.088, 3.343, 7.731], [1.349, 4.992, 11.412], [8.309, 9.77, 9.684], [4.581, 3.091, 9.438], [7.91, 2.925, 10.818], [6.919, 1.298, 12.722], [5.295, 6.881, 6.762], [5.88, 9.841, 19.053], [7.417, 1.062, 24.57], [7.089, 9.812, 22.757], [4.91, 6.362, 20.404], [7.071, 1.041, 18.783], [0.31, 7.988, 20.971], [9.858, 1.067, 24.52], [4.56, 9.818, 22.561], [4.461, 7.457, 18.548], [9.575, 3.854, 15.515], [0.726, 4.562, 23.046], [2.166, 4.561, 24.572], [4.607, 8.067, 24.519], [8.562, 6.312, 24.146], [6.541, 6.249, 19.06], [7.417, 4.562, 24.575], [1.839, 2.812, 22.758], [9.637, 2.696, 20.337], [6.865, 8.161, 18.301], [8.436, 0.815, 20.336], [7.116, 4.297, 18.88], [5.647, 1.036, 20.979], [2.167, 1.061, 24.572], [7.836, 10.19, 17.459], [7.331, 10.478, 15.072], [0.479, 1.038, 20.912], [7.089, 2.814, 22.759], [3.311, 6.312, 24.147], [3.312, 9.811, 24.146], [5.976, 4.564, 23.047], [10.225, 5.834, 16.017], [9.546, 6.426, 20.517], [9.687, 9.684, 20.423], [1.839, 9.812, 22.758], [-0.25, 5.991, 18.574], [5.745, 8.107, 20.967], [6.094, 4.142, 17.035], [0.205, 10.003, 18.828], [8.38, 2.66, 18.721], [5.771, 4.554, 20.928], [2.675, 3.549, 14.96], [1.707, 1.076, 17.01], [4.443, 2.848, 20.502], [0.725, 1.062, 23.047], [8.563, 2.813, 24.148], [9.858, 4.568, 24.516], [9.812, 2.819, 22.562], [8.442, 8.111, 19.886], [7.417, 8.062, 24.572], [0.726, 8.062, 23.044], [8.562, 9.812, 24.146], [2.166, 8.061, 24.57], [9.81, 9.821, 22.56], [9.81, 6.321, 22.561], [4.512, 9.906, 20.465], [2.924, 9.44, 18.888], [8.539, 4.595, 20.385], [1.609, 4.82, 19.005], [1.839, 6.311, 22.758], [1.557, 0.87, 18.969], [5.976, 8.062, 23.046], [0.757, 2.85, 19.118], [5.976, 1.062, 23.046], [0.435, 3.689, 14.138], [7.089, 6.311, 22.76], [9.858, 8.067, 24.517], [3.402, 4.589, 19.891], [3.312, 2.811, 24.148], [4.561, 2.818, 22.564], [4.607, 4.566, 24.519], [4.607, 1.064, 24.518], [4.56, 6.321, 22.562], [3.296, 1.205, 20.055], [6.088, 1.588, 16.963], [0.079, 10.165, 15.581], [7.88, 3.463, 14.724], [2.865, 3.58, 16.304], [1.431, 1.571, 14.602], [3.966, 2.899, 16.853], [2.05, 4.206, 17.174], [0.569, 4.822, 20.832], [5.55, 2.951, 14.922], [10.13, 2.124, 16.241], [8.52, 4.818, 17.315], [7.197, 9.796, 16.25], [5.842, 2.729, 19.167], [6.619, 3.582, 14.274], [6.423, 8.683, 16.437], [2.032, 6.918, 18.526], [3.04, 7.904, 19.033], [0.655, 0.974, 15.846], [5.474, 2.874, 16.472], [3.226, 7.759, 20.582], [9.392, 6.11, 17.251], [8.561, 7.349, 17.3], [1.542, 2.958, 14.431]]}, "run_times": ["melt and quench of 2 cells with the learned potential PET-MAD, 64 runs (168 atoms): 2,124 to 6,098 s each on 4 vCPUs (AMD EPYC, Intel Xeon).", "r²SCAN relaxation, 128 runs (168 atoms): 118 to 1,279 s each on 16 vCPUs (AMD EPYC, Intel Xeon).", "HSE06 single point, 4 runs (168 atoms): 417 to 1,063 s each on 16 vCPUs (AMD EPYC, Intel Xeon)."]}